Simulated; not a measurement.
{"material": "amorphous Sc₀.₉Sr₀.₁O₁.₄₅ on GaN", "family": "amorphous insulators on GaN and silicon carbide", "design": {"channel": "GaN", "host": "Sc", "guest": "Sr", "share": 0.1, "nitrogen": 0}, "what": "one cell of amorphous Sc₀.₉Sr₀.₁O₁.₄₅", "formula": "Sc38Sr4O61", "method": "Quenched from the melt with the learned potential PET-MAD, which also gave the vibrations, and relaxed with its cell in r²SCAN (our DFT code). The gap with vibrations is from one snapshot, so its difference from the gap at rest is noisy. A gap is at Γ. It passes over one filled level for every 20 anions, and up to as many empty ones that are spread over fewer than ten atoms. Our DFT code is version 0.2.0, and VASP is version 6.6.1, in our patched build r10. PET-MAD gives forces in two ways, as the gradient of its energy and by a quicker direct prediction, which needn't agree with it. This cell was quenched with the gradient, and the glasses in the method's own check against measurements with the direct forces. The optical permittivity is from r²SCAN in VASP.", "check_against_measurements": {"summary": "Barriers for holes were compared with 18 photoemission values from three groups, mostly of simple oxides on GaN. A change of insulator within one group's values was 0.63 eV off, against 1.03 eV for predicting no change, but among the metal oxides alone it was hardly better than predicting no change. Barriers for electrons failed the same check (1.6 eV off, no better than no change), and oxynitrides, the interface's own dipole and the other properties are unchecked.", "properties": {"barrier for holes": {"bar": "missed, with an error in a change of 0.63 eV, where 0.5 was allowed and predicting no change gives 1.03", "least_change_taken_as_resolved": "0.65 eV"}}, "failed": {"barrier for electrons": "an error in a change of 1.63 eV, against a bar of 0.50 and 1.60 for predicting no change"}}, "known_limit": "Against 12 measured cases on GaN and SiC, ten of this method's conduction edges were within about 0.8 eV, as often high as low. MgO's was about 3 eV too low, and that of an oxide of Al and Ti 1.5 eV too high. So a change in the barrier for electrons between insulators was no better than predicting none.", "caveats": ["By our own rule, a cell is partly crystallised if its cations' strongest Bragg peak is over half a perfect crystal's. Glassy ones have 0.15 to 0.4 of it, and some lie between.", "The hybrid's gaps of these glasses can miss those of real films by about 2 eV either way. Silica's is 9.9 eV against a measured 8.9 (Afanas'ev and Stesmans, 2000), and MgO's barriers on GaN are 2.3 eV for holes and 0.1 for electrons, against a measured 1.2 and 2.8 (Supardan and colleagues, 2019)."], "quench_ps": 14.1, "partly_crystallised": false, "density_g_cm3": 3.796, "optical_permittivity_zz": 4.097, "gap_ev": {"r2scan": 4.254, "hse06": 5.471, "dielectric_dependent_pbe0": 6.178, "dielectric_dependent_pbe0_with_vibrations": 5.938}, "cations": {"Sc": {"anions_around": 5.789, "median_bond_angstrom": 2.103}, "Sr": {"anions_around": 6.5, "median_bond_angstrom": 2.461}}, "largest_force_left_ev_angstrom": 0.046, "structure_from_learned_potential": {"lattice_angstrom": [[10.989, 0.0, 0.0], [0.0, 10.989, 0.0], [0.0, 0.0, 10.989]], "sites_fractional": [["O", 0.4601, 0.9193, 0.8629], ["Sc", 0.8827, 0.4653, 0.2806], ["Sc", 0.3428, 0.8661, 0.7321], ["O", 0.9906, 0.0859, 0.7488], ["Sc", 0.6499, 0.2828, 0.8059], ["O", 0.109, 0.7675, 0.0623], ["O", 0.0333, 0.3596, 0.3289], ["Sc", 0.5554, 0.7661, 0.8925], ["O", 0.2913, 0.7288, 0.5893], ["O", 0.1114, 0.54, 0.6752], ["Sc", 0.221, 0.3662, 0.0267], ["O", 0.4677, 0.1791, 0.7346], ["O", 0.4526, 0.6807, 0.7713], ["O", 0.2248, 0.7322, 0.8469], ["Sc", 0.3624, 0.3164, 0.7988], ["Sc", 0.8806, 0.8053, 0.4225], ["O", 0.565, 0.6633, 0.5265], ["O", 0.6728, 0.4108, 0.6576], ["Sc", 0.5512, 0.856, 0.4663], ["O", 0.8507, 0.3246, 0.1632], ["O", 0.8393, 0.7962, 0.0771], ["Sc", 0.9722, 0.7053, 0.1776], ["O", 0.2926, 0.2124, 0.9568], ["Sr", 0.9208, 0.1497, 0.2772], ["O", 0.7662, 0.3291, 0.9339], ["O", 0.0576, 0.7874, 0.5015], ["O", 0.7638, 0.1413, 0.4252], ["O", 0.6316, 0.1316, 0.9222], ["O", 0.5161, 0.0273, 0.4137], ["O", 0.8334, 0.9107, 0.5734], ["Sc", 0.3618, 0.3737, 0.4911], ["Sc", 0.2384, 0.6361, 0.0204], ["Sc", 0.4104, 0.789, 0.1873], ["O", 0.3894, 0.4536, 0.6579], ["O", 0.024, 0.5955, 0.3282], ["O", 0.2989, 0.9327, 0.1494], ["O", 0.188, 0.2518, 0.7417], ["Sc", 0.1192, 0.9427, 0.1634], ["O", 0.284, 0.6503, 0.2461], ["Sc", 0.6511, 0.0451, 0.2884], ["Sr", 0.4429, 0.0608, 0.0195], ["O", 0.561, 0.9043, 0.1534], ["O", 0.8745, 0.6469, 0.571], ["O", 0.8847, 0.5595, 0.0975], ["O", 0.415, 0.6886, 0.0263], ["Sc", 0.1483, 0.1023, 0.6401], ["Sc", 0.8342, 0.502, 0.6856], ["O", 0.2374, 0.5221, 0.4555], ["Sc", 0.1391, 0.2316, 0.3921], ["Sc", 0.2218, 0.8495, 0.477], ["Sc", 0.8249, 0.6575, 0.9472], ["O", 0.6971, 0.8789, 0.8205], ["Sc", 0.1264, 0.1343, 0.8921], ["Sc", 0.6884, 0.771, 0.1864], ["O", 0.2517, 0.4716, 0.8795], ["Sc", 0.8726, 0.0893, 0.6019], ["O", 0.2881, 0.323, 0.3047], ["O", 0.923, 0.511, 0.8523], ["Sc", 0.5954, 0.0226, 0.7704], ["Sc", 0.1768, 0.4949, 0.2797], ["O", 0.7088, 0.8778, 0.3555], ["O", 0.7616, 0.0909, 0.1507], ["O", 0.1385, 0.0963, 0.2682], ["O", 0.5197, 0.4102, 0.8657], ["Sc", 0.6923, 0.2527, 0.0889], ["Sc", 0.0615, 0.6093, 0.5167], ["O", 0.9315, 0.7871, 0.8379], ["O", 0.2757, 0.2063, 0.5172], ["Sc", 0.5552, 0.5555, 0.6887], ["O", 0.9314, 0.3567, 0.6492], ["Sc", 0.3808, 0.6374, 0.4092], ["Sc", 0.0934, 0.8508, 0.8897], ["Sc", 0.9156, 0.4018, 0.0074], ["Sc", 0.0604, 0.3906, 0.7663], ["Sc", 0.4371, 0.1068, 0.564], ["Sc", 0.646, 0.5743, 0.3846], ["O", 0.9875, 0.8661, 0.276], ["O", 0.7109, 0.1548, 0.674], ["O", 0.2043, 0.9801, 0.803], ["Sr", 0.3547, 0.0903, 0.2909], ["Sc", 0.8136, 0.7847, 0.7026], ["O", 0.5448, 0.684, 0.2755], ["O", 0.0291, 0.1253, 0.5022], ["Sc", 0.5218, 0.518, 0.019], ["O", 0.6109, 0.4196, 0.1407], ["O", 0.7499, 0.4222, 0.4016], ["O", 0.7117, 0.6365, 0.7729], ["O", 0.056, 0.2987, 0.9475], ["Sc", 0.6873, 0.2832, 0.5107], ["O", 0.1258, 0.5036, 0.1011], ["O", 0.5105, 0.261, 0.4832], ["O", 0.3732, 0.4421, 0.1013], ["O", 0.2782, 0.9826, 0.5784], ["Sc", 0.4678, 0.3612, 0.2357], ["O", 0.0524, 0.0066, 0.0057], ["O", 0.532, 0.1886, 0.1958], ["Sc", 0.2746, 0.5952, 0.7292], ["Sr", 0.8279, 0.9928, 0.9642], ["O", 0.4767, 0.4783, 0.3832], ["O", 0.5071, 0.9347, 0.6296], ["O", 0.6502, 0.6617, 0.0152], ["O", 0.7974, 0.6603, 0.3068], ["O", 0.3822, 0.8268, 0.3825]]}, "structure_after_r2scan": {"lattice_angstrom": [[11.023, -0.137, -0.036], [-0.137, 10.892, 0.021], [-0.036, 0.021, 11.057]], "sites_fractional": [["O", 0.4525, 0.9295, 0.8606], ["Sc", 0.8829, 0.459, 0.2785], ["Sc", 0.3432, 0.862, 0.7331], ["O", 0.9915, 0.0949, 0.7483], ["Sc", 0.6506, 0.2867, 0.8074], ["O", 0.107, 0.7634, 0.0655], ["O", 0.0331, 0.354, 0.3309], ["Sc", 0.5411, 0.7802, 0.9235], ["O", 0.2892, 0.7246, 0.5905], ["O", 0.1066, 0.5268, 0.6677], ["Sc", 0.2232, 0.3593, 0.0226], ["O", 0.4694, 0.1828, 0.7347], ["O", 0.452, 0.6876, 0.7802], ["O", 0.2184, 0.7261, 0.8467], ["Sc", 0.3629, 0.3164, 0.7958], ["Sc", 0.883, 0.8135, 0.4259], ["O", 0.5697, 0.6705, 0.5317], ["O", 0.6696, 0.4188, 0.6598], ["Sc", 0.5525, 0.8582, 0.4651], ["O", 0.8566, 0.3182, 0.1614], ["O", 0.8368, 0.7955, 0.075], ["Sc", 0.9643, 0.7082, 0.1816], ["O", 0.2918, 0.2075, 0.9496], ["Sr", 0.9266, 0.1395, 0.2744], ["O", 0.7681, 0.3336, 0.9362], ["O", 0.0605, 0.7877, 0.4912], ["O", 0.7727, 0.1556, 0.4301], ["O", 0.6317, 0.1351, 0.925], ["O", 0.515, 0.0295, 0.415], ["O", 0.835, 0.9181, 0.5732], ["Sc", 0.3664, 0.3735, 0.4926], ["Sc", 0.2301, 0.6302, 0.0149], ["Sc", 0.4074, 0.7825, 0.1852], ["O", 0.3893, 0.457, 0.6582], ["O", 0.0239, 0.5907, 0.3249], ["O", 0.3028, 0.9319, 0.1532], ["O", 0.1883, 0.252, 0.7361], ["Sc", 0.1226, 0.9412, 0.1617], ["O", 0.2868, 0.6422, 0.2454], ["Sc", 0.6584, 0.0709, 0.3109], ["Sr", 0.4433, 0.0645, 0.0211], ["O", 0.5541, 0.8727, 0.0984], ["O", 0.8757, 0.6518, 0.568], ["O", 0.8849, 0.5583, 0.0978], ["O", 0.4064, 0.678, 0.0281], ["Sc", 0.1524, 0.0977, 0.639], ["Sc", 0.8352, 0.5081, 0.6856], ["O", 0.2376, 0.5192, 0.4535], ["Sc", 0.1427, 0.2302, 0.3928], ["Sc", 0.2277, 0.8482, 0.4784], ["Sc", 0.8201, 0.6544, 0.9463], ["O", 0.6926, 0.8796, 0.8256], ["Sc", 0.1258, 0.1301, 0.8877], ["Sc", 0.6877, 0.7785, 0.1844], ["O", 0.2553, 0.4711, 0.881], ["Sc", 0.8758, 0.1049, 0.6052], ["O", 0.2916, 0.3231, 0.3102], ["O", 0.9274, 0.5069, 0.8492], ["Sc", 0.5954, 0.0229, 0.7718], ["Sc", 0.1757, 0.4894, 0.2786], ["O", 0.7033, 0.8912, 0.3488], ["O", 0.755, 0.0871, 0.1563], ["O", 0.1417, 0.0967, 0.266], ["O", 0.5202, 0.4111, 0.8641], ["Sc", 0.6943, 0.2527, 0.0877], ["Sc", 0.0596, 0.6084, 0.5121], ["O", 0.9268, 0.7888, 0.8382], ["O", 0.2806, 0.2035, 0.5182], ["Sc", 0.555, 0.5659, 0.6971], ["O", 0.9097, 0.3435, 0.6453], ["Sc", 0.3798, 0.6356, 0.4089], ["Sc", 0.0907, 0.8462, 0.891], ["Sc", 0.9241, 0.4027, 0.007], ["Sc", 0.0483, 0.3755, 0.7578], ["Sc", 0.4415, 0.1084, 0.5666], ["Sc", 0.6501, 0.584, 0.3905], ["O", 0.9852, 0.8737, 0.2737], ["O", 0.7081, 0.1577, 0.6754], ["O", 0.1966, 0.9742, 0.7972], ["Sr", 0.3552, 0.0911, 0.2951], ["Sc", 0.8069, 0.7921, 0.7053], ["O", 0.5466, 0.6942, 0.2815], ["O", 0.0334, 0.1223, 0.5026], ["Sc", 0.5194, 0.5124, 0.0174], ["O", 0.6133, 0.4176, 0.1403], ["O", 0.7491, 0.4302, 0.4009], ["O", 0.7217, 0.6337, 0.7705], ["O", 0.0553, 0.2932, 0.9409], ["Sc", 0.6934, 0.2957, 0.5199], ["O", 0.1244, 0.4906, 0.0986], ["O", 0.517, 0.2647, 0.4829], ["O", 0.3759, 0.427, 0.1022], ["O", 0.284, 0.9806, 0.581], ["Sc", 0.4737, 0.3612, 0.2403], ["O", 0.0539, 0.0032, 0.0049], ["O", 0.5345, 0.187, 0.2028], ["Sc", 0.2702, 0.5897, 0.7288], ["Sr", 0.8255, 0.9933, 0.969], ["O", 0.4814, 0.4833, 0.385], ["O", 0.5104, 0.9362, 0.6288], ["O", 0.6483, 0.6539, 0.0112], ["O", 0.7994, 0.6723, 0.3066], ["O", 0.3812, 0.8262, 0.3815]]}, "run_times": ["r²SCAN and HSE06 on the channel's crystal in our DFT code (4 atoms): 11 s on 16 vCPUs (Intel Xeon).", "melt and quench of the insulator on the channel with PET-MAD, 10 runs (292 atoms): 839 to 3,001 s each on 16 vCPUs (AMD EPYC, Intel Xeon).", "r²SCAN relaxation of the stack in our DFT code, 10 runs (382 atoms): 381 to 1,283 s each on 16 vCPUs (AMD EPYC, Intel Xeon).", "melt, quench and vibrations of the glass with PET-MAD, on its energy's gradient, 6 runs (103 atoms): 3,755 to 3,875 s each on 4 vCPUs (AMD EPYC).", "r²SCAN relaxation of the glass in our DFT code, 6 runs (103 atoms): 94 to 370 s each on 16 vCPUs (AMD EPYC, Intel Xeon).", "levels of the glass in our DFT code, once with HSE06 and twice with dielectric-dependent PBE0, 6 runs (103 atoms): 201 to 324 s each on 16 vCPUs (AMD EPYC)."]}